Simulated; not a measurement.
{"formula": "Ca3SiO", "space_group": "Imma", "property": "surface energy and band edges", "of": {"face": "(0 1 1)", "termination": "half a plane of O, with 2 Ca at 1.26 Å beneath it as cut"}, "method": {"name": "r²SCAN on a slab", "program": "dft", "known_error": "In our r²SCAN tests on ten faces, ionisation energies were 0.8 eV too low on average and up to 1.7 (MgO and ZnO), and seven faces' affinities 0.4 eV off on average and up to 1.2; the surface energy is untested."}, "notes": ["The cut leaves half of one plane on each side, and a face that ends in a whole plane can have very different values.", "The slab is bare and stoichiometric. A learned potential (PET-OMat) chose its cut and starting positions, from which r²SCAN relaxed it, with its middle held. A reconstruction may have been missed.", "The remaining notes are on the crystal's structure and ground state.", "A measured crystal that otherwise matches it is reported with a distortion to a lower symmetry, which the calculated one lacks."], "caution": "Some of these results are doubtful; see the notes after them.", "structure": {"cell": {"a": 6.637, "b": 9.388, "c": 6.66}, "sites": [["Ca", "4e", 0, 0.25, 0.0368], ["Ca", "8g", 0.25, 0.5185, 0.25], ["Si", "4e", 0, 0.25, 0.5011], ["O", "4a", 0, 0, 0]], "relaxed_in": "r²SCAN", "starting_structure": "a calculated one from the Materials Project", "slab": {"atoms": 80, "thickness_A": 21.7, "surface_cell": {"a": 6.64, "b": 11.5, "gamma": 89.9}}}, "values": {"surface_energy_J_per_m2": 1.25, "ionisation_energy_eV": 3.15, "electron_affinity_eV": 2.85, "gap_at_face_eV": 0.3, "tensile_surface_stress_averaged_over_directions_N_per_m": -0.6, "outer_atoms_move_out_from_slab_middle_A": {"O": -0.35}}, "ground_state": {"method": "r²SCAN", "program": "dft", "energy_above_hull_meV_per_atom": 0, "magnetic_order": "none"}, "notes_on_the_results": {"notes": ["A calculation of the band edges in HSE06 failed.", "The cut breaks 10.5 Ca–Si (3.20 Å) and 7.9 Ca–O (2.36 Å) bonds per nm², besides 5.2 Ca–Si (3.57 Å) contacts, for the two new faces together.", "Another cut of this face, which the learned potential puts about as low or lower, wasn't calculated to the end or failed a check.", "The remaining notes are on the crystal's structure and ground state.", "In r²SCAN, a gap as narrow as this crystal's is often half the real one, or less."]}, "run_times": {"this_property": ["The learned potential PET-OMat, first guess at the structure, which DFT may not use (10 atoms): 9 s on 4 vCPUs (AMD EPYC).", "The learned potential PET-OMat, screening and relaxations of candidate slabs, 4 runs (at most 128 atoms): from 64 s (1 face) to 4.8 min (12 faces) on 16 vCPUs, summing to 8.8 min.", "r²SCAN relaxation in a fixed cell, 6 runs (cell with vacuum): from 3.0 min (60 atoms, 12 k-points, 5 steps) to 13 min (60 atoms, 8 k-points, 15 steps) on 16 vCPUs, summing to 43 min.", "r²SCAN single point, 23 runs: from 9 s (20 atoms, 105 k-points) to 8.6 min (80 atoms, 45 k-points, cell with vacuum) on 16 vCPUs, summing to 35 min.", "r²SCAN single point, 4 runs: from 13 s (10 atoms, 165 k-points) to 19 s (10 atoms, 175 k-points) on 4 vCPUs, summing to 60 s.", "r²SCAN single point (100 atoms, 45 k-points, cell with vacuum): 7.4 min on 32 vCPUs (AMD EPYC).", "r²SCAN single point with band energies, 3 runs (15 k-points, cell with vacuum): from 1.8 min (60 atoms, bands at 17 k-points) to 6.5 min (80 atoms, bands at 17 k-points) on 16 vCPUs, summing to 12 min.", "r²SCAN single point with band energies, 2 runs (10 atoms, bands at 1 k-point): 7 s (4×4×4 k-mesh) and 9 s (108 k-points) on 4 vCPUs (Intel Xeon).", "HSE06 single point, 2 runs: 25 s (10 atoms, 4×4×4 k-mesh) and 12 min (40 atoms, 6 k-points, cell with vacuum) on 16 vCPUs (AMD EPYC).", "HSE06 single point, unfinished, 2 runs (60 atoms, 6 k-points, cell with vacuum): 5.0 h each on 16 vCPUs.", "Together these used 194 vCPU-hours.", "These runs were for 7 cuts of its faces together."]}}